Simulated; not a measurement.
{"material": "amorphous Sb₂₉Ge₂₁In₁₀Se₄₀", "nominal_atomic_percent": {"Ge": 21.0, "In": 10.0, "Sb": 29.0, "Se": 40.0}, "how_its_cells_were_made": "A learned potential (a NEP) cooled 6 melts of about 100 atoms (starting temperature 1200 K) at 0.7 K/ps, under 0.3 GPa, and another, PET-MAD, annealed them. VASP, in r²SCAN+rVV10 without spin, then relaxed each glass's atoms and volume at 0 K. The melts were cooled under a load, which was chosen to bring six trial glasses near their measured densities. So fast a quench leaves more disorder than a real glass has, and the composition may really crystallise or unmix.", "cell": "Number 6 of 6. One cell's values scatter about the glass's.", "atoms_in_the_cell": {"Ge": 21, "In": 10, "Sb": 30, "Se": 41}, "structure": {"method": "A learned potential's quench, last relaxed in r²SCAN+rVV10 by our DFT code.", "cubic_cell_side_angstrom": 14.313, "positions_angstrom": {"Ge": [[1.91, 8.26, 3.66], [13.05, 2.67, 5.59], [6.48, 11.5, 2.79], [8.07, 12.54, 4.33], [0.03, 14.13, 6.45], [8.71, 13.24, 0.52], [1.37, 7.82, 13.13], [9.61, 7.07, 0.67], [4.28, 2.71, 9.3], [2.8, 3.7, 13.88], [2.7, 6.15, 0.07], [11.84, 11.1, 5.56], [0.52, 9.97, 7.03], [9.33, 11.3, 6.0], [9.21, 10.75, 1.12], [6.68, 2.93, 8.63], [2.88, 0.43, 11.74], [1.78, 11.41, 13.12], [12.86, 10.15, 12.36], [9.05, 8.24, 3.53], [6.89, 3.47, 6.15]], "In": [[5.46, 12.08, 11.87], [10.87, 4.95, 3.23], [9.7, 0.29, 7.01], [4.02, 13.81, 4.56], [10.26, 4.45, 7.68], [6.18, 13.45, 8.11], [8.71, 3.69, 13.96], [13.39, 5.66, 10.11], [8.27, 8.92, 8.05], [5.6, 6.18, 8.81]], "Sb": [[3.21, 0.49, 1.91], [14.12, 1.16, 8.81], [10.59, 2.68, 10.72], [8.55, 2.1, 2.79], [1.88, 6.04, 6.75], [13.44, 13.91, 2.37], [0.83, 1.94, 2.69], [4.67, 2.96, 1.36], [13.52, 13.62, 11.66], [1.97, 12.34, 6.06], [12.11, 13.84, 4.97], [1.37, 13.99, 13.81], [11.13, 8.58, 8.29], [13.04, 6.43, 6.07], [2.71, 10.34, 2.14], [2.35, 13.25, 9.48], [0.36, 9.73, 0.38], [0.64, 11.71, 3.58], [6.17, 6.21, 12.58], [12.48, 4.78, 13.92], [2.58, 8.66, 10.82], [2.4, 3.02, 11.28], [8.86, 9.48, 11.58], [13.72, 8.9, 4.62], [0.74, 7.63, 8.86], [0.76, 10.98, 10.64], [11.56, 0.17, 9.68], [3.66, 8.08, 5.68], [3.56, 4.29, 3.73], [5.4, 6.55, 3.96]], "Se": [[6.28, 13.09, 1.05], [7.84, 0.96, 9.22], [10.46, 6.56, 5.36], [6.37, 3.67, 12.82], [10.0, 1.63, 13.02], [10.36, 9.32, 13.78], [7.85, 9.38, 5.45], [11.9, 6.77, 1.61], [3.95, 0.83, 7.85], [11.95, 12.28, 13.16], [5.93, 8.68, 9.07], [11.1, 2.5, 2.3], [5.45, 2.57, 4.53], [8.06, 11.87, 12.0], [10.86, 6.41, 9.69], [4.12, 5.9, 11.08], [13.47, 3.59, 7.9], [6.63, 14.07, 5.51], [10.63, 10.11, 2.95], [11.01, 10.3, 10.3], [1.1, 1.79, 5.49], [4.01, 10.42, 13.21], [13.02, 3.39, 11.47], [8.25, 4.8, 2.08], [8.42, 11.73, 8.2], [7.77, 4.85, 9.49], [9.58, 13.77, 2.96], [10.08, 5.68, 12.89], [4.66, 11.08, 4.21], [6.91, 5.87, 6.02], [9.1, 2.77, 5.36], [4.9, 6.93, 0.45], [13.53, 4.69, 4.2], [0.6, 2.85, 14.27], [3.91, 4.51, 7.57], [13.46, 6.89, 12.62], [7.19, 9.48, 1.71], [4.53, 11.72, 9.35], [1.67, 6.19, 2.27], [5.2, 0.31, 12.19], [12.92, 11.35, 7.77]]}}, "density": {"method": "The volume that VASP's r²SCAN+rVV10 gave after the learned potential's quench.", "known_error": "It was about 4% under the measured density in 32 chalcogenide glasses and films.", "g_per_cm3": 5.42}, "thermal_conductivity": {"method": "Calculated by the harmonic theory of Allen and Feldman, in r²SCAN+rVV10 without spin, by our plane-wave PAW DFT code. That relaxed the cell's atoms again at its volume, to 0.003 eV/Å, and found its force constants by perturbation theory, at 300 eV and Γ. They were interpolated to 4×4×4 wavevectors. The long-ranged forces of the Born charges are left out in this cell, where the filled and empty levels at that k-point, which may be a defect's, lie within 0.5 eV, and the levels there are smeared by 0.05 eV. A mode's diffusivity sums its couplings to the others by the heat flux, and we gave that sum's delta function a Gaussian's standard deviation of 0.36 meV, which is four spacings of the lower half of the modes. The modes have Bose–Einstein statistics, and the structure is frozen at every temperature. Anharmonicity, the long free paths of sound waves, any electrons' heat and a film's interfaces are left out.", "known_error": "It usually reads low, and it failed its check on changes. For about 35 chalcogenide glasses and films at room temperature, it gave a median of about 0.75 of the measured value, and 0.6 to 1.15 for eight in ten. Most bulk selenides read about 0.7, as did Ge₂Sb₂Te₅, the best-measured film, while one laboratory's films and two Te-rich glasses mostly read high. It followed the changes among bulk Ge–Ga–Se glasses, but among like tellurides it did worse than assuming none. Other temperatures are unchecked, and many such glasses soften or crystallise below 600 K.", "at_300_k_w_per_m_k": 0.175, "along_x_y_and_z_at_300_k_w_per_m_k": [0.161, 0.173, 0.191], "by_temperature_w_per_m_k": {"100 K": 0.16, "150 K": 0.169, "200 K": 0.172, "250 K": 0.174, "300 K": 0.175, "400 K": 0.176, "500 K": 0.176, "600 K": 0.176}}, "run_times": ["r²SCAN+rVV10 relaxation, perturbation theory and Allen–Feldman sums in our DFT code (102 atoms): 1,071 s on 16 vCPUs (AMD EPYC)."]}